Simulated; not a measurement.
{"formula": "LiNpCl6", "space_group": "R-3", "property": "effective masses", "method": {"name": "r²SCAN+rVV10 without spin–orbit coupling or phonons, as the bare bands' conductivity masses, averaged over each edge's carriers at 300 K", "program": "The DFT code and BoltzTraP2 26.3.1"}, "notes": ["A carrier's mass is the harmonic mean over directions.", "The distance to the next band is the least at one k-point, among the states within 0.1 eV of the edge.", "A density-of-states mass is that of one band with both spins which would hold as many carriers.", "The moments are held in their order, which a real crystal may have lost at 300 K. Another order, even of nearly the same energy, can halve or double a heavy mass.", "Values are capped at 50 mₑ. A heavier mass is only rough, and the interpolation's noise can make it far too light.", "In reality an actinide's 5f bands are much changed by spin–orbit coupling and by correlation, which are left out, so the figures for any edge that is made of them are only a rough guide.", "Coordinates of k are in the reciprocal axes of the conventional cell.", "The remaining notes are on the crystal's structure and ground state.", "A partly filled 5f shell has several states in r²SCAN, and a calculation can end in one that is up to 0.1 eV per atom above the lowest, with another gap and another ranking of the magnetic orders.", "The ground state's moments on neptunium are the spins alone, without the orbital moments that spin–orbit coupling brings. The real moments on neptunium, and their order, may be quite different, or they may vanish.", "r²SCAN puts the filled 5f levels of neptunium too high and the empty ones too low, so the real gap may be much wider than r²SCAN's, as it was by 1.5 to 2 eV in our tests of three dioxides.", "The ground state's two gaps alone don't show whether spin–orbit coupling has inverted the bands.", "With spin–orbit coupling a gap in r²SCAN+rVV10 is usually too narrow, unless the bands are inverted, so it needn't be nearer the real one than the gap without.", "r²SCAN+rVV10 can choose the wrong magnetic order, or give one to a crystal that really has none."], "caution": "Some of these results are doubtful; see the notes after them.", "structure": {"cell": {"a": 6.283, "c": 17.631}, "sites": [["Li", "3a", 0, 0, 0], ["Np", "3b", 0, 0, 0.5], ["Cl", "18f", 0.007, 0.3428, 0.2504]], "relaxed_in": "r²SCAN+rVV10", "starting_structure": "a calculated one from the Open Quantum Materials Database"}, "values": {"electron_mass_mₑ": 13, "electron_masses_by_direction_mₑ": {"in the ab plane": 10, "along c": 24}, "electron_density_of_states_mass_mₑ": 14, "effective_density_of_conduction_states_at_300_K_per_cm3": 1.3e+21, "conduction_bottom_at": "zone-boundary point k = (0.5, 0, 0.5)", "distance_to_the_next_conduction_band_of_its_spin_eV": 0.0, "distance_to_the_conduction_bottom_of_the_other_spin_eV": 0.75, "hole_mass_mₑ": 6.6, "hole_masses_by_direction_mₑ": {"in the ab plane": 4.6, "along c": "over 50"}, "hole_density_of_states_mass_mₑ": 9.4, "effective_density_of_valence_states_at_300_K_per_cm3": 7.3e+20, "valence_top_at": "near k = (0.62, −0.29, 0.07)", "distance_to_the_next_valence_band_of_its_spin_eV": 0.23, "distance_to_the_valence_top_of_the_other_spin_eV": 0.86}, "ground_state": {"method": "r²SCAN+rVV10", "program": "dft", "energy_above_hull_meV_per_atom": 19, "magnetic_order": "ferromagnetic", "kind_of_order_is_decided_in_this_method": false}, "notes_on_the_results": {"notes": ["Spin–orbit coupling, which is left out, takes much of r²SCAN+rVV10's gap, so the real masses may be far from these, and even several times lighter.", "Holes, whose edge lies at a point near k = (0.62, −0.29, 0.07): 4.57 mₑ in the ab plane and 59 along c, with a harmonic mean of 6.61. Their density-of-states mass, that of one band with both spins which would hold as many carriers as all their valleys do, is 9.43 mₑ. At the edge's own wavevector, the next band of its spin lies 0.39 eV lower. Among the states within 0.1 eV of the edge, that vertical distance falls to about 0.23 eV. The other spin's edge lies about 0.86 eV lower.", "The gap of these bands, 1.01 eV, is well under HSE06's, 2.55, so their edges may be other states than the real ones, or have other shapes.", "The remaining notes are on the crystal's structure and ground state.", "The magnetic order is undecided, since the lowest states are too close to rank with confidence.", "The gap depends on the order: in r²SCAN+rVV10 and on the same k-points, another state, with opposed spins and no net moment, has a gap that is 0.05 eV wider."], "on_the_method": {"known_error": "We have no test on magnets or on bands as narrow as its electrons' and holes', whose masses depend strongly on the functional, and whose real carriers often hop as small polarons."}}, "run_times": {"this_property": ["r²SCAN+rVV10 single point with band energies, 5 runs (8 atoms, 6×6×6 k-mesh, spin-polarised): from 26 s (bands at 56 k-points) to 49 s (bands at 320 k-points) on 16 vCPUs (Intel Xeon), summing to 3.2 min.", "BoltzTraP2, band interpolation and Boltzmann transport (8 atoms, 6 bands, 314 irreducible k-points): 5 s on 4 vCPUs (AMD EPYC).", "Together these used 52 vCPU-minutes."]}}